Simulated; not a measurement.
{"formula": "Rb3Ti2Br9", "space_group": "Cmc2_1", "property": "dielectric response", "method": {"name": "r²SCAN+U+rVV10 (U = 1.4 eV on Ti) finite displacements for the vibrations and the Born charges, by forces and Berry phases, and PBEsol+U (U = 4 eV on Ti) perturbation theory for the electronic permittivity, at 0 K, in its magnetic order", "program": "dft", "known_error": "In our tests on magnetic insulators, nearly all with a U, PBEsol's electronic permittivity on its own structures was typically 17% above the measured one (17 crystals, whose mean errors ran from 5 to 40%), and in CrN, where it stood in as it does here, both permittivities were about 35% above those of one measured film."}, "notes": ["The indices and the reflectance, at normal incidence, hold well below the gap and above the vibrations, and the polarisability is by Clausius and Mossotti's relation. A single permittivity is a mean over directions, and the single index and the reflectance follow from the mean electronic permittivity. The principal indices are listed lowest first, and the birefringence is their spread.", "Tensors have x along a and y in the plane of a and b, and a Born tensor is that of the atom at its site's listed position, with a row for each direction of the field. An element's sites are numbered in the structure's order.", "The listed frequencies are harmonic, at Γ and transverse, with each degenerate set given once, and a negative one is imaginary. Stability away from Γ wasn't calculated.", "The static permittivity is for a cell that keeps its shape, so it leaves out any part from a piezoelectric strain.", "The remaining notes are on the crystal's structure and ground state.", "In our tests on five chlorides and bromides, the gap in r²SCAN with a U was up to 1.5 eV too narrow.", "r²SCAN+U+rVV10 can choose the wrong magnetic order, or give one to a crystal that really has none.", "A U can give moments to a compound with one d electron that really has none, as it does the metal SrVO₃, and VO₂, whose ions really pair.", "With a U, an order of the d orbitals can distort a crystal far more than it really does."], "caution": "Some of these results are doubtful; see the notes after them.", "structure": {"cell": {"a": 7.363, "b": 12.902, "c": 18.626}, "sites": [["Rb", "4a", 0, 0.0068, 0], ["Rb", "4a", 0, 0.3241, 0.3219], ["Rb", "4a", 0, 0.338, 0.6792], ["Ti", "4a", 0, 0.3366, 0.094], ["Ti", "4a", 0, 0.3431, 0.9086], ["Br", "4a", 0, 0.1679, 0.1633], ["Br", "4a", 0, 0.1779, 0.836], ["Br", "4a", 0, 0.4992, 0.5047], ["Br", "8b", 0.2412, 0.2579, 0.9995], ["Br", "8b", 0.2465, 0.0869, 0.6641], ["Br", "8b", 0.2477, 0.4268, 0.8377]], "relaxed_in": "r²SCAN+U+rVV10 (U = 1.4 eV on Ti)", "starting_structure": "a calculated one from the Materials Cloud three-dimensional crystals database, as copied in the data set Massive Atomic Diversity"}, "values": {"static_permittivity": 8.11, "electronic_permittivity": 3.59, "ionic_permittivity": 4.53, "refractive_index": 1.89, "principal_refractive_indices": [1.86, 1.9, 1.92], "birefringence": 0.06, "reflectance_below_the_gap": 0.095, "electronic_polarisability_Å3_per_formula_unit": 48.9, "static_permittivity_tensor": [[9.46, 0, 0], [0, 6.92, 0], [0, 0, 7.96]], "electronic_permittivity_tensor": [[3.69, 0, 0], [0, 3.46, 0], [0, 0, 3.61]], "born_charges_e": [{"site": "Rb1", "mean": 1.28, "tensor": [[1.45, 0, 0], [0, 1.35, 0.01], [0, 0, 1.05]]}, {"site": "Rb2", "mean": 1.29, "tensor": [[1.21, 0, 0], [0, 1.26, -0.01], [0, 0, 1.41]]}, {"site": "Rb3", "mean": 1.28, "tensor": [[1.15, 0, 0], [0, 1.28, -0.01], [0, -0.01, 1.4]]}, {"site": "Ti1", "mean": 3.07, "tensor": [[3.72, 0, 0], [0, 2.54, 0.1], [0, 0.15, 2.94]]}, {"site": "Ti2", "mean": 3.35, "tensor": [[4.04, 0, 0], [0, 2.53, -0.16], [0, -0.17, 3.47]]}, {"site": "Br1", "mean": -1.14, "tensor": [[-0.99, 0, 0], [0, -1.38, 0.46], [0, 0.42, -1.04]]}, {"site": "Br2", "mean": -1.16, "tensor": [[-0.96, 0, 0], [0, -1.37, -0.38], [0, -0.42, -1.16]]}, {"site": "Br3", "mean": -1.14, "tensor": [[-0.79, 0, 0], [0, -1.39, -0.01], [0, -0.12, -1.24]]}, {"site": "Br4", "mean": -1.06, "tensor": [[-1.14, 0.19, 0.07], [0.33, -0.74, -0.01], [0.04, -0.03, -1.31]]}, {"site": "Br5", "mean": -1.14, "tensor": [[-1.54, -0.34, 0.63], [-0.29, -0.83, 0.24], [0.44, 0.25, -1.04]]}, {"site": "Br6", "mean": -1.21, "tensor": [[-1.74, -0.43, 0.78], [-0.33, -0.83, 0.22], [0.4, 0.24, -1.05]]}], "infrared_active_frequencies_cm-1": [15, 15, 23, 24, 31, 35, 37, 39, 44, 44, 49, 49, 50, 51, 53, 53, 53, 54, 54, 57, 58, 58, 59, 60, 61, 68, 73, 80, 82, 85, 87, 87, 91, 95, 97, 105, 108, 109, 110, 112, 113, 114, 116, 117, 117, 127, 128, 137, 139, 141, 166, 172, 176, 177, 227, 250, 252, 254, 260, 273, 278, 289, 296, 296], "permittivity_that_each_adds": [0.17, 0.0, 0.0, 0.0, 0.0, 0.05, 0.0, 0.0, 0.09, 0.14, 0.0, 0.02, 0.01, 0.04, 0.02, 0.1, 0.3, 0.0, 0.04, 0.31, 0.54, 0.83, 0.3, 0.01, 0.07, 0.01, 0.1, 0.01, 0.16, 0.0, 0.0, 0.0, 0.0, 0.0, 0.01, 0.0, 0.07, 0.02, 0.03, 0.0, 0.0, 0.0, 0.01, 0.0, 0.0, 0.0, 0.0, 0.0, 0.0, 0.01, 0.06, 0.0, 0.0, 0.0, 0.27, 0.0, 0.13, 0.22, 0.16, 0.0, 0.16, 0.0, 0.02, 0.0], "other_optical_frequencies_cm-1": [-4, 14, 16, 44, 49, 50, 52, 60, 67, 69, 86, 100, 108, 113, 134, 228, 256], "highest_polar_longitudinal_frequency_cm-1": 304}, "ground_state": {"method": "r²SCAN+U+rVV10", "program": "dft", "energy_above_hull_meV_per_atom": 0, "magnetic_order": "ferromagnetic", "kind_of_order_is_decided_in_this_method": false}, "notes_on_the_results": {"notes": ["Those differ slightly, which adds to the error of any difference between the runs, and can by itself fail a check.", "Perturbation theory here doesn't take r²SCAN with spin, so the electronic permittivity is PBEsol+U's, on the same structure. HSE06 gave no electronic permittivity. One of its runs stopped before its end. So PBEsol stood in for HSE06, with a U of 4 eV on Ti. In our tests PBEsol+U's value was 8 to 34% above HSE06's in seven magnets, and 81% in one with a narrow gap, so it doesn't compare well with another crystal's in HSE06.", "Of the 4.53 that the ions add to the mean permittivity, 0.83 comes from the vibration at 58 cm⁻¹ (kinetic energy 76% Rb and 23% Br) and 0.54 from that at 58 cm⁻¹ (82% Rb and 16% Br).", "The lowest optical vibration's kinetic energy is 67% Br and 24% Rb, and the highest one's 75% Ti and 24% Br.", "The lowest frequency is too near zero to tell whether the crystal would distort, since for such a vibration a real one under 20 cm⁻¹ can't be told from an imaginary one.", "By site, the lowest vibration's kinetic energy is 34% Br5, 14% Rb3, 14% Br1 and 13% Br4.", "With so narrow a gap the electronic permittivity can be far off.", "For comparison, the crystal was relaxed again and calculated wholly in PBEsol, with a U of 4 eV on Ti, without dispersion forces. Its volume there is 2.8% larger, and its space group is Cmcm. Its gap on the k-mesh is then 2.22 eV. That gives a mean electronic permittivity of 3.47 and a static one of 9.36, with the lowest vibration at 10i cm⁻¹. That relaxation, and any run in PBEsol with phonons or Berry phases, count in this record's times, but not in its values.", "The remaining notes are on the crystal's structure and ground state.", "The crystal's relaxation began in space group P6_3/mmc with 28 atoms in the primitive cell, and didn't keep that symmetry.", "The magnetic order is undecided, since the lowest states are too close to rank with confidence.", "The gap depends on the order: in r²SCAN+U+rVV10 and on the same k-points, another state, with opposed spins and no net moment, has a gap that is 0.07 eV wider."]}, "run_times": {"this_property": ["r²SCAN+U+rVV10 finite-difference Γ-point phonons with their ground state (28 atoms, 30 k-points, spin-polarised): 36 min on 16 vCPUs (AMD EPYC).", "r²SCAN+U+rVV10 single point with Berry-phase polarisation, 51 runs (28 atoms, 50 k-points, spin-polarised): 54 s to 2.5 min each on 16 vCPUs (AMD EPYC), summing to 90 min.", "HSE06 single point (28 atoms, 12 k-points, spin-polarised): 26 min on 16 vCPUs (AMD EPYC).", "HSE06 DFPT permittivity and Born charges with their ground state, unfinished (28 atoms, 12 k-points, spin-polarised): 10 h on 32 vCPUs (AMD EPYC).", "PBEsol+U single point, 2 runs (28 atoms, 12 k-points, spin-polarised): 51 to 76 s each on 4 vCPUs (AMD EPYC).", "PBEsol+U single point (28 atoms, 50 k-points, spin-polarised): 30 s on 16 vCPUs (AMD EPYC).", "PBEsol+U search for the lowest filling of the orbitals (28 atoms, 4 k-points, spin-polarised, light settings): 9.9 min on 4 vCPUs (AMD EPYC).", "PBEsol+U single point with band energies, 4 runs (28 atoms, 50 k-points, spin-polarised): from 36 s (bands at 4 k-points) to 60 s (bands at 28 k-points) on 16 vCPUs (AMD EPYC), summing to 3.1 min.", "PBEsol+U DFPT permittivity and Born charges with their ground state (28 atoms, 24 k-points, 96-point k-mesh for the field's response in a reduced basis, spin-polarised): 10 min on 16 vCPUs (AMD EPYC).", "r²SCAN+U+rVV10 finite-difference Γ-point phonons with their ground state (28 atoms, 147 k-points, spin-polarised): 9.1 h on 16 vCPUs (AMD EPYC).", "PBEsol+U relaxation, 2 runs (28 atoms, spin-polarised): 51 s (12 k-points, 7 steps) and 71 s (50 k-points, 2 steps) on 16 vCPUs (AMD EPYC).", "PBEsol+U DFPT Γ-point phonons, permittivity and Born charges with their ground state (28 atoms, 24 k-points, 96-point k-mesh for the field's response in a reduced basis, spin-polarised): 81 min on 16 vCPUs (AMD EPYC).", "Together these used 533 vCPU-hours."]}}